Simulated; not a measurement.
{"formula": "BaCu2Si2", "space_group": "I4/mmm", "property": "orbital make-up of the electronic states", "method": {"name": "r²SCAN, with Löwdin's projections of the states", "program": "our DFT code", "known_error": "In our tests on 61 crystals, our DFT code and VASP agreed within 0.05 eV on a centre and 1 point on a share nine times in ten, but another choice of orbitals often changes a share by 10 to 60% of itself, and typically moves a centre by 0.1 eV, or by 0.3 for an early metal's d and 0.7 for a metal's p."}, "notes": ["Our DFT code projects the states on free atoms' orbitals, made orthogonal by Löwdin's method, and our own script averages over energy, so counts and shares are approximate.", "A shell's centre is the mean energy of the middle 80% of its filled states, over all its element's atoms, and its marks are the means around their 10% and 90% points. Its count includes its share of the bonds, so a formally empty shell has one too.", "Energies are from the Fermi level, and states are counted down to −12 eV, or −17 for Ba 5p and Si 3p. A shell may have gaps between its marks, so its centre is a mean and needn't be a level. Weight in a distant band can pull a mark far out, and the centre too.", "Densities of states are of both spins, and are converged to about 5%, except beside narrow peaks and in dips. Those at the Fermi level are averaged over about 0.1 eV, so beside a steep edge they take in its tail.", "The rest of the states lies in shells that aren't named, such as most elements' outer s, or in no orbital, as between the atoms. Most metals' empty p shells aren't projected on, so their neighbours' counts and shares take in part of that weight.", "The empty d shell of Ba is projected on for the shares, and not for the counts.", "The d shell of Ba is wide enough to take in part of the neighbours' states, so its weight at the Fermi level can be too high.", "These states are calculated without spin–orbit coupling, which would split Ba 5p."], "structure": {"cell": {"a": 4.341, "c": 10.004}, "sites": [["Ba", "2a", 0, 0, 0], ["Cu", "4d", 0, 0.5, 0.25], ["Si", "4e", 0, 0, 0.3713]], "relaxed_in": "r²SCAN", "starting_structure": "a calculated one from the Open Quantum Materials Database"}, "values": {"filled_shells": {"Ba 5p": {"electrons_per_atom": 6.0, "centre_eV": -12.79, "lower_mark_eV": -13.1, "upper_mark_eV": -10.4}, "Cu 3d": {"electrons_per_atom": 9.7, "centre_eV": -3.19, "lower_mark_eV": -3.9, "upper_mark_eV": -2.2}, "Si 3p": {"electrons_per_atom": 3.4, "centre_eV": -2.58, "lower_mark_eV": -6.3, "upper_mark_eV": -0.5}}, "states_at_the_fermi_level_per_eV_per_atom": 0.4, "mean_states_per_eV_per_atom_in_ranges_from_the_fermi_level": {"−1.5 to 0 eV": 0.57, "−0.3 to 0 eV": 0.42, "0 to 0.3 eV": 0.4, "0 to 1.5 eV": 0.26}, "shares_at_the_fermi_level_percent": {"Si 3p": 50, "Ba 5d": 23, "Cu 3d": 14, "the rest": 13}, "states_at_the_fermi_level_per_eV_per_atom_of_its_element": {"Ba 5d": 0.45, "Cu 3d": 0.14, "Si 3p": 0.5}}, "ground_state": {"method": "r²SCAN", "program": "our DFT code", "energy_above_hull_meV_per_atom": 94, "magnetic_order": "none"}, "notes_on_the_results": {"notes": ["Within 1.5 eV of the Fermi level the density of states, per eV and atom and averaged over about 0.1 eV, is highest (0.83) at −0.90 eV. It stays above half of that from −2.03 to −0.12 eV, which reaches beyond those 1.5 eV. Within 1.5 eV of the Fermi level it is lowest (0.12) at +1.20 eV."]}, "run_times": {"this_property": ["Our DFT code, r²SCAN single point with density of states, 2 runs (5 atoms, 9×9×9 k-mesh, 17×17×17 k-mesh for the density of states): 30 to 60 s each on 4 vCPUs (Intel Xeon).", "Of these, the runs added for the analysis of the shells (methods run: r²SCAN) used 2.0 vCPU-minutes.", "Of these, the runs added for the analysis of the Fermi level (methods run: r²SCAN) used 4.0 vCPU-minutes.", "A calculation may also rest on runs that weren't added for it."]}}